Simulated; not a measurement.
{"formula": "RbC2AsO6", "space_group": "C2/c", "property": "relaxed structure and formation energy", "method": {"name": "r²SCAN", "program": "dft", "known_error": "On oxides and halides in our tests, it missed measured formation enthalpies by 0.07 eV per atom and volumes by 1% on average. Its competing phases and elements may have used any of our builds. Put on one zero, their energies agreed within 0.13 meV per atom in nine of ten, but about one magnetic run in fifty ended in another state."}, "notes": ["The hull is built from a list of measured and predicted phases of these elements, in the same method. Most of those were relaxed by a learned potential and then loosely by DFT, which in a few left the potential's cell as it was.", "A label such as O1 counts that element's sites, in the structure's order.", "Our list of phases has no other structure of this formula, so none was compared.", "The gap in r²SCAN is typically 20 to 30% too narrow, by our tests."], "caution": "Some of these results are doubtful; see the notes after them.", "values": {"formation_energy_eV_per_atom": -1.451, "energy_above_hull_meV_per_atom": 65, "cohesive_energy_eV_per_atom": 5.04, "band_gap_eV": 5.1, "gap_is_direct": false, "least_direct_gap_eV": 5.21, "density_g_per_cm3": 2.92, "volume_Å3_per_atom": 15.96, "magnetic_order": "none", "dimensions_of_bonding": 3, "is_polar": false, "nearest_neighbours_Å": {"C–O": 1.22, "As–O": 1.86, "Rb–O": 2.89}, "neighbours": {"Rb": "8 O at 2.89 to 3.19 Å [2 more O at 3.81 Å]", "As": "4 O (2 at 1.86 and 2 at 2.04 Å)", "C": "3 O (1 at 1.22, 1 at 1.31 and 1 at 1.36 Å)", "O1": "1 C at 1.36 Å, 1 As at 1.86 Å (C–O–As 94°) and 1 Rb at 3.17 Å", "O2": "1 C at 1.22 Å and 2 Rb at 2.95 and 3.19 Å", "O3": "1 C at 1.31 Å, 1 As at 2.04 Å (C–O–As 88°) and 1 Rb at 2.89 Å"}, "shortest_distances_of_other_pairs_Å": {"Rb–C": 3.39}, "lowest_mixture_of_other_formulas": [{"formula": "Rb2C2O5", "space_group": "P2_1", "share_of_atoms": 0.45, "formation_energy_eV_per_atom": -1.755, "structure_is_from": "our own calculations"}, {"formula": "CO2", "space_group": "Pa-3", "share_of_atoms": 0.3, "formation_energy_eV_per_atom": -1.365, "structure_is_from": "the Materials Project"}, {"formula": "As2O3", "space_group": "P2_1/c", "share_of_atoms": 0.25, "formation_energy_eV_per_atom": -1.265, "structure_is_from": "the Materials Project"}], "energy_above_that_mixture_meV_per_atom": 65}, "structure": {"cell": {"a": 10.533, "b": 7.923, "c": 9.019, "beta": 121.95}, "sites": [["Rb", "4e", 0, 0.0592, 0.25], ["As", "4e", 0, 0.5754, 0.25], ["C", "8f", 0.2186, 0.416, 0.3257], ["O", "8f", 0.0839, 0.4187, 0.1725], ["O", "8f", 0.172, 0.1589, 0.6538], ["O", "8f", 0.2904, -0.0042, 0.558]], "relaxed_in": "r²SCAN", "before_relaxation": {"source": "a guess, made by putting other elements into a known structure and scaling its cell", "space_group": "C2/c", "cell": {"a": 8.57, "b": 9.729, "c": 7.115, "beta": 113.15}, "sites": [["Rb", "4e", 0, 0.1281, 0.25], ["As", "4e", 0, 0.5913, 0.25], ["C", "8f", 0.2321, 0.3837, 0.2677], ["O", "8f", 0.0827, 0.3916, 0.1184], ["O", "8f", 0.1774, 0.2195, 0.7057], ["O", "8f", 0.2269, 0.0133, 0.6118]]}}, "notes_on_the_results": {"notes": ["DFT reaches this structure both by itself and after a learned potential has taken the relaxation's first steps. No distortion of lower symmetry was looked for, except any that an order of spins or orbitals brings, so the crystal may be unstable against one.", "The crystal's relaxation moved far from the starting structure.", "Through its 4 O, As shares edges with 2 C. Through its 3 O, C shares an edge with 1 As. That count leaves out Rb.", "The formation energy is relative to bcc Rb, graphite, black As (not its usual form) and O₂ molecules.", "No moments survive from a start with parallel spins.", "The band gap is indirect, from the zone-boundary point k = (1, 0, 0) to Γ. The least direct gap lies at the zone-boundary point k = (1, 0, 0). Here k is in the reciprocal axes of the conventional cell."]}, "run_times": {"relaxation_and_ground_state": ["The learned potential PET-MAD, first guess at the structure, which DFT may not use (20 atoms): 16 s on 4 vCPUs (Intel Xeon).", "r²SCAN single point, 2 runs (20 atoms, spin-polarised): 36 s (32 k-points) and 36 s (45 k-points) on 4 vCPUs (Intel Xeon).", "r²SCAN single point (20 atoms, 128 k-points): 10 s on 16 vCPUs (Intel Xeon).", "r²SCAN relaxation, 3 runs (20 atoms): from 10 s (36 k-points, 8 steps) to 33 s (3×3×3 k-mesh, 18 steps) on 16 vCPUs (Intel Xeon), summing to 62 s.", "r²SCAN relaxation (20 atoms, 18 k-points, 2 steps): 9 s on 4 vCPUs (Intel Xeon).", "r²SCAN single point with band energies, 3 runs (20 atoms, 32 k-points): from 5 s (bands at 44 k-points) to 13 s (bands at 91 k-points) on 16 vCPUs, summing to 26 s.", "Together these used 33 vCPU-minutes."]}}